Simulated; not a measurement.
{"formula": "Cu2ZnGeSe4", "space_group": "I-42m", "property": "the band gap in LAK, TASK, mTASK or HLE17, semilocal stand-ins for a hybrid", "method": {"name": "a meta-GGA made for gaps, starting from the crystal as relaxed in r²SCAN", "program": "VASP 6.6.1", "settings": {"functional": "HLE17"}, "run_in": "HLE17", "in_general": "Each meta-GGA is self-consistent on the ground state's structure and magnetic order, without spin–orbit coupling. In our tests against measured gaps, mean errors for s–p semiconductors and wide-gap insulators were: TASK +0.1 and −0.5 eV, mTASK +0.4 and +0.5, LAK −0.2 and −2.4, HLE17 −0.3 and −1.7, and r²SCAN −0.6 and −2.5. All were low for oxides with empty d shells, and TASK averaged −0.7 in oxides and fluorides. VASP gives the levels, and our own scripts find the band edges. Any check in GPAW calls Libxc through a wrapper of our own for LAK and HLE17, and makes some of its PAW files afresh.", "caveats": ["HLE17's authors scaled its exchange and correlation empirically, partly to match semiconductors' measured band gaps, and this crystal may have been among those used."]}, "values": {"band_gap_in_HLE17_in_eV": 0.22, "excess_of_the_least_direct_gap_over_the_band_gap_in_HLE17_in_eV": 0}, "structure": {"cell": {"a": 5.58, "c": 11.187}, "sites": [["Cu", "4d", 0, 0.5, 0.25], ["Zn", "2a", 0, 0, 0], ["Ge", "2b", 0, 0, 0.5], ["Se", "8i", 0.2451, 0.2451, 0.3709]], "relaxed_in": "r²SCAN", "starting_structure": "a calculated one from the Materials Project"}, "notes_on_the_results": {"notes": ["Band gap in HLE17, by VASP, on the structure that r²SCAN gave: 0.22 eV, direct, at Γ.", "Band gap in r²SCAN itself, by our DFT code in the ground state: 0.09 eV, direct, at Γ."]}, "run_times": {"this_calculation": ["VASP, HLE17 ground state and band-edge search (8 atoms, 147 k-points): 4.0 min on 16 vCPUs (AMD EPYC)."]}}